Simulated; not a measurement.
{"formula": "Sr4SnSe5", "space_group": "I4", "property": "surface energy and band edges", "of": {"face": "(1 1 0)", "termination": "half a plane of SnSe, with SrSe at 1.38 Å beneath it as cut"}, "method": {"name": "r²SCAN+rVV10 on a slab, with HSE06 for the band edges that are marked so", "program": "dft", "known_error": "In our tests on ten faces, ionisation energies were on average 0.4 eV off in HSE06 and 0.8 in r²SCAN, and up to 1.1 and 1.7 too low (MgO), and seven faces' affinities 0.3 and 0.4 eV off on average, and up to 0.9 and 1.2; the surface energy is untested."}, "notes": ["The band edges are the crystal's own, and leave out the face's states in the gap.", "The cut leaves half of one plane on each side, and a face that ends in a whole plane can have very different values.", "The cut breaks 9.2 Sr–Se (3.09 to 3.11 Å) and 4.6 Sn–Se (3.09 Å) bonds per nm², for the two new faces together.", "The slab is bare and stoichiometric. A learned potential (PET-OMat) chose its cut and starting positions, from which r²SCAN+rVV10 relaxed it, with its middle held. A reconstruction may have been missed.", "The values leave out spin–orbit coupling.", "The remaining notes are on the crystal's structure and ground state.", "The gap in r²SCAN+rVV10 is typically 20 to 30% too narrow, by our tests."], "caution": "Some of these results are doubtful; see the notes after them.", "values": {"surface_energy_J_per_m2": 0.63, "ionisation_energy_eV": 4.77, "electron_affinity_eV": 2.64, "ionisation_energy_hse06_eV": 4.91, "electron_affinity_hse06_eV": 2.43, "gap_at_face_eV": 2.0, "filled_surface_states_above_valence_top_eV": 0.13, "tensile_surface_stress_averaged_over_directions_N_per_m": 0.3, "outer_atoms_move_out_from_slab_middle_A": {"Sn": -0.26, "Se": -0.05}}, "structure": {"cell": {"a": 9.817, "c": 6.231}, "sites": [["Sr", "8c", 0.1011, 0.2995, 0], ["Sn", "2a", 0, 0, 0.4824], ["Se", "2a", 0, 0, 0.0397], ["Se", "8c", 0.0993, 0.2984, 0.4988]], "relaxed_in": "r²SCAN+rVV10", "starting_structure": "a calculated one from the Alexandria database", "slab": {"atoms": 60, "thickness_A": 20.8, "surface_cell": {"a": 6.23, "b": 13.88, "gamma": 90.0}}}, "ground_state": {"method": "r²SCAN+rVV10", "program": "dft", "energy_above_hull_meV_per_atom": 20, "magnetic_order": "none"}, "notes_on_the_results": {"notes": ["The final run, on a finer mesh than the relaxation's, leaves forces of up to 0.13 eV/Å, so the moves are rough.", "Another cut of this face gives 0.61 J/m², as the mean of its two sides."]}, "run_times": {"this_property": ["The learned potential PET-OMat, first guess at the structure, which DFT may not use (10 atoms): 9 s on 4 vCPUs (AMD EPYC).", "The learned potential PET-OMat, screening and relaxations of candidate slabs, 3 runs (at most 128 atoms): from 36 s (1 face) to 4.3 min (14 faces) on 16 vCPUs, summing to 5.8 min.", "r²SCAN+rVV10 relaxation in a fixed cell, 10 runs (cell with vacuum): from 20 s (20 atoms, 9 k-points, 5 steps) to 2.5 min (100 atoms, 3 k-points, 6 steps) on 16 vCPUs (AMD EPYC), summing to 9.5 min.", "r²SCAN+rVV10 single point, 16 runs: from 14 s (20 atoms, 32 k-points) to 2.4 min (100 atoms, 8 k-points, cell with vacuum) on 16 vCPUs (AMD EPYC), summing to 11 min.", "r²SCAN+rVV10 single point, 6 runs: from 20 s (10 atoms, 64 k-points) to 40 s (40 atoms, 2 k-points, cell with vacuum) on 4 vCPUs (AMD EPYC), summing to 2.9 min.", "r²SCAN+rVV10 single point with band energies, 5 runs (cell with vacuum): from 65 s (30 atoms, 12 k-points, bands at 20 k-points) to 5.2 min (100 atoms, 8 k-points, bands at 10 k-points) on 16 vCPUs (AMD EPYC), summing to 13 min.", "r²SCAN+rVV10 single point with band energies (10 atoms, 45 k-points, bands at 1 k-point): 10 s on 4 vCPUs (AMD EPYC).", "HSE06 single point with band energies (10 atoms, 45 k-points, bands at 7 k-points): 55 s on 16 vCPUs (AMD EPYC).", "HSE06 single point, 5 runs (cell with vacuum): from 30 s (20 atoms, 4 k-points) to 2.1 min (60 atoms, 2 k-points) on 16 vCPUs (AMD EPYC), summing to 5.2 min.", "Together these used 12 vCPU-hours.", "These runs were for 5 cuts of its faces together."]}}